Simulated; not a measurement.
{"formula": "Fe4B6O12S", "space_group": "Cm", "property": "band gap", "method": {"name": "HSE06, without phonons or spin–orbit coupling", "program": "dft", "known_error": "In our tests on 44 magnetic insulators of 3d metals, HSE06 missed the measured gap, mostly an edge of absorption, by 0.7 eV on average, and was usually too wide."}, "notes": ["Excitations within a partly filled d shell can absorb light far below this gap.", "Coordinates of k are in the reciprocal axes of the conventional cell.", "The remaining notes are on the crystal's structure and ground state.", "r²SCAN+U can choose the wrong magnetic order, or give one to a crystal that really has none.", "With a U, an order of the d orbitals can distort a crystal far more than it really does."], "caution": "The crystal's structure or ground state is in some doubt; see the notes after the results.", "values": {"band_gap_eV": 3.55, "gap_type": "direct", "valence_top_at": "zone-boundary point k = (0.5, 0.5, −0.5)", "conduction_bottom_at": "zone-boundary point k = (0.5, 0.5, −0.5)", "least_direct_gap_eV": 3.55, "sizes_of_the_largest_moments_within_atomic_spheres_μB": {"Fe": 3.34}}, "structure": {"cell": {"a": 7.711, "b": 10.853, "c": 6.677, "beta": 124.85}, "sites": [["Fe", "2a", 0, 0, 0], ["Fe", "2a", 0.3439, 0, 0.6909], ["Fe", "4b", 0.0194, 0.3253, 0.3426], ["B", "4b", 0.2242, 0.3742, 0.0982], ["B", "4b", 0.3497, 0.2492, 0.8458], ["B", "4b", 0.4743, 0.3739, 0.5949], ["O", "2a", 0.0579, 0, 0.6282], ["O", "2a", 0.7781, 0, 0.0664], ["O", "4b", 0.1413, 0.2106, 0.6323], ["O", "4b", 0.2823, 0.3507, 0.3482], ["O", "4b", 0.3475, 0.2871, 0.0564], ["O", "4b", 0.4188, 0.3559, 0.7705], ["O", "4b", 0.494, 0.1417, 0.9264], ["S", "2a", 0.3467, 0, 0.3446]], "relaxed_in": "r²SCAN+U (U = 2.5 eV on Fe)", "starting_structure": "a guess, made by putting other elements into another crystal's structure, and relaxing or resizing it with learned potentials"}, "ground_state": {"method": "r²SCAN+U", "program": "dft", "energy_above_hull_meV_per_atom": 0, "band_gap_eV": 2.87, "magnetic_order": "ferrimagnetic"}, "notes_on_the_results": {"notes": ["Both edges belong to the spin of the negative moments.", "The remaining notes are on the crystal's structure and ground state.", "The crystal's structure is within 0.1 Å of space group I-43m.", "The crystal's relaxation began in space group I-43m with 23 atoms in the primitive cell, and didn't keep that symmetry.", "One compound that might be among its lowest competing phases, Fe₇S₈ (from the Materials Project, space group P3_121, with 45 atoms in its primitive cell), went uncalculated, so the energy above the hull may be too low.", "Its opposed Fe moments are equal, as in an antiferromagnet, and it counts as ferrimagnetic only because no symmetry relates their sites."]}, "run_times": {"this_property": ["HSE06 single point with band energies (23 atoms, 36 k-points, bands at 8 k-points, spin-polarised): 2.1 min on 16 vCPUs (AMD EPYC)."]}}